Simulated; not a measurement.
{"formula": "ScMgPd4Ga2", "space_group": "R-3m", "property": "Bader charges", "method": {"name": "r²SCAN, with Bader's analysis of the density", "program": "our DFT code", "known_error": "In our tests on over 100 crystals, our DFT code's and VASP's mean charges of an element differed by 0.01 e in the median, and by about 0.3 e at most, in perchlorates, where our DFT code's match a calculation with all the electrons."}, "notes": ["A Bader charge is not an oxidation state: in a salt it's usually smaller, and in an alloy it also counts how the atoms share the space.", "Our own script averages the atoms' charges, and gives any maximum of the density on a bond between two like atoms of a non-metal or metalloid to those atoms.", "Electrons between the atoms, as in an electride, count as an atom's unless the density has a maximum there."], "values": {"mean_charges_e": {"Sc": 1.63, "Mg": 1.61, "Pd": -0.94, "Ga": 0.26}, "mean_basin_volumes_Å3": {"Sc": 9.8, "Mg": 5.3, "Pd": 19.9, "Ga": 14.3}}, "structure": {"cell": {"a": 4.448, "c": 21.598}, "sites": [["Sc", "3a", 0, 0, 0], ["Mg", "3b", 0, 0, 0.5], ["Pd", "6c", 0, 0, 0.1253], ["Pd", "6c", 0, 0, 0.3759], ["Ga", "6c", 0, 0, 0.2495]], "relaxed_in": "r²SCAN", "starting_structure": "a calculated one from the Alexandria database"}, "ground_state": {"method": "r²SCAN", "program": "our DFT code", "energy_above_hull_meV_per_atom": 7, "magnetic_order": "none"}, "run_times": {"this_property": ["Our DFT code, r²SCAN single point with Bader charges (8 atoms, 864 k-points): 31 s on 4 vCPUs (AMD EPYC)."]}}